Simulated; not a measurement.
{"formula": "AgAuTe4", "space_group": "P2/c", "property": "the optical frequencies, with the atoms that move in each", "method": {"name": "lattice dynamics at Γ, starting from the crystal as relaxed in SCAN", "program": "VASP 6.6.1", "run_in": "SCAN", "as_run": ["VASP calculated the vibrations at Γ from displacements in SCAN, for the relaxed crystal."], "in_general": "The harmonic frequencies at the zone centre of the primitive cell are calculated in the ground state's own method and magnetic order, for a metal or an insulator. They leave out the longitudinal shift, anharmonicity and the rest of the zone, so they can't show that a crystal is stable. Against 15 or more crystals' measurements, r²SCAN's and HSE06's highest frequency was typically 2 or 3% off, more if soft. Our DFT code gives the force constants, or VASP the forces on displaced atoms, from which our own scripts take them. The scripts impose the crystal's symmetry and the acoustic sum rule, and find the modes."}, "notes": ["VASP calculated the vibrations at Γ from displacements in SCAN, for the relaxed crystal."], "structure": {"cell": {"a": 8.93, "b": 4.528, "c": 10.181, "beta": 124.19}, "sites": [["Ag", "2e", 0, 0.0213, 0.25], ["Au", "2b", 0.5, 0.5, 0], ["Te", "4g", 0.2056, 0.4712, 0.2065], ["Te", "4g", 0.3072, 0.1053, 0.0436]], "relaxed_in": "SCAN", "starting_structure": "a measured one from the Crystallography Open Database"}, "values": {"lowest_optical_vibration_at_Γ_in_cm⁻¹": 44, "highest_vibration_at_Γ_without_the_longitudinal_shift_in_cm⁻¹": 176}, "notes_on_the_results": {"notes": ["Optical vibrations at Γ in cm⁻¹, each with the element that has the largest share of its kinetic energy: 44 (84% Ag), 45 (92% Te), 47 (49% Te), 50 (37% Te), 50 (83% Ag), 52 (39% Au), 53 (41% Ag), 58 (100% Te), 59 (46% Te), 60 (67% Te), 65 (72% Au), 71 (67% Te), 73 (48% Te), 82 (85% Te), 84 (89% Te), 94 (65% Te), 94 (83% Te), 100 (98% Te), 113 (94% Te), 120 (98% Te), 120 (99% Te), 130 (100% Te), 134 (89% Te), 139 (44% Te), 143 (77% Te), 147 (87% Te), 147 (79% Te), 150 (96% Te), 156 (100% Te), 162 (55% Te), 165 (56% Te), 176 (53% Au), 176 (53% Au).", "Each element's frequency in cm⁻¹, if one of its atoms moved in every primitive cell, all in step, with the other atoms held, as a root mean square over sites and directions: Ag 81, Au 110 and Te 111. The root mean square of all the frequencies at Γ, with the three acoustic ones as zero, is 106 cm⁻¹."]}, "run_times": {"this_calculation": ["VASP, SCAN forces in one displaced cell for Γ phonons, 22 runs (12 atoms, 270 k-points): 11 to 26 min each on 16 vCPUs, summing to 6.4 h."]}}